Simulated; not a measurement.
{"formula": "Sc3SI4Br3", "space_group": "P3m1", "property": "band gap", "method": {"name": "HSE06, without phonons or spin–orbit coupling, but for the values that name the coupling", "program": "dft", "known_error": "In our tests on 150 semiconductors to which it gave 1 to 4 eV, HSE06 missed the measured gap by 0.3 eV on average, and was up to about 1 eV too narrow in ionic ones."}, "notes": ["The change that spin–orbit coupling makes to the gap is from HSE06 made self-consistent with it.", "In our tests on 16 gaps under 4 eV, HSE06 with the coupling was 0.2 eV narrower than measured on average, and it can be 1 eV narrower in an ionic crystal."], "values": {"band_gap_eV": 2.69, "gap_type": "direct", "valence_top_at": "Γ", "conduction_bottom_at": "Γ", "least_direct_gap_eV": 2.69, "band_gap_with_spin_orbit_eV": 2.42, "least_direct_gap_with_spin_orbit_eV": 2.42}, "structure": {"cell": {"a": 7.929, "c": 6.571}, "sites": [["Sc", "3d", 0.1535, 0.8465, 0], ["S", "1a", 0, 0, 0.2007], ["I", "1b", "1/3", "2/3", 0.7395], ["I", "3d", 0.5017, 0.4983, 0.2445], ["Br", "3d", 0.8405, 0.1595, 0.7609]], "relaxed_in": "r²SCAN+rVV10", "starting_structure": "a calculated one from the Open Quantum Materials Database"}, "ground_state": {"method": "r²SCAN+rVV10", "program": "dft", "energy_above_hull_meV_per_atom": 36, "band_gap_eV": 1.95, "band_gap_with_spin_orbit_eV": 1.71, "magnetic_order": "none"}, "run_times": {"this_property": ["HSE06 single point with band energies (11 atoms, 36 k-points, bands at 2 k-points): 39 s on 16 vCPUs (Intel Xeon).", "HSE06 single point (11 atoms, 18 k-points): 27 s on 16 vCPUs (Intel Xeon).", "HSE06+SOC single point (11 atoms, 18 k-points): 2.6 min on 16 vCPUs (Intel Xeon).", "Together these used 59 vCPU-minutes."]}}